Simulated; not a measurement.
{"material": "amorphous Ti₃₉Al₃₇Hf₂₄ oxide", "family": "amorphous high-κ oxides", "design": {"base": "Hf", "second": "Al", "second_percent": 37, "third": "Ti", "third_percent": 39, "fourth": null, "fourth_percent": 0, "nitrogen": 0}, "nominal_atomic_percent": {"Al": 13.14, "Hf": 8.53, "O": 64.48, "Ti": 13.85}, "method": "One cell of this glass, which learned potentials quenched from the melt and DFT then relaxed. One cell's values scatter about the glass's. Springs kept the hot anions from pairing. So fast a quench leaves more disorder than a real glass has, and the composition may really crystallise or unmix. VASP then calculated the cells in r²SCAN+rVV10 at one k-point, without spin. A cell counts as relaxed if no force is over 0.15 eV/Å. A learned potential proposes how the ions follow a strain or a field, and directions in which it slides are pinned. That can leave one cell's modulus a fifth too high. The moduli are Voigt's averages, an upper bound. Neighbours are counted within 1.32 times the cation's usual distance to its three nearest anions, and their means are over the cations. The mean bond length averages each kind of bond's median. The formation energy is from the elements' crystals and molecules, whose runs had their own cutoff and k-meshes, with no correction. The electrons' responses are plain r²SCAN's. The spectrum is of independent electrons on a finer mesh, with the empty bands raised by HSE06's shift. Tauc's line is fitted where α is 30,000 to 200,000 per cm, and no gap is given where it ends well below the cells' lowest transitions. The index is at 633 nm, from ε∞ in a finite field, with that spectrum's dispersion.", "check_against_measurements": {"summary": "Against measurements on dense films and bulk glasses of oxides and oxynitrides, this method's mean error, and its root-mean-square error in a change, were: density 1% low and 5% (45 cases); Young's modulus 18% low and 21% (29 cases); index 1% high and 3% (34 cases); dielectric constant κ 3% low and 37% (76 cases); Tauc gap 13% low and 23% (31 cases, and 1 with no value). Over amorphous materials of all sorts, they were 1% high and 2% for 50 bond lengths, and 1% high and 13% for 53 coordination numbers. No formation energy or thermal conductivity was compared.", "properties": {"density": {"bar": "met", "least_change_taken_as_resolved": "12%"}, "Young's modulus": {"bar": "missed, with an error in a change of 21% (23% among films), against a bar of 11% and 64% for predicting no change", "least_change_taken_as_resolved": "26%"}, "refractive index": {"bar": "missed, with an error in a change of 4.1% among films, against a bar of 3.5% and 19% for predicting no change", "least_change_taken_as_resolved": "7%"}, "dielectric constant κ": {"bar": "missed, with an error in a change of 37% (45% among films), against a bar of 15% and 90% for predicting no change", "least_change_taken_as_resolved": "57%"}, "Tauc gap": {"bar": "missed, with an error in a change of 23%, against a bar of 9% and 39% for predicting no change", "least_change_taken_as_resolved": "26%"}, "mean bond length": {"bar": "missed, with an error in a change of 2.7% among films, against a bar of 2% and 22% for predicting no change", "least_change_taken_as_resolved": "4%"}, "mean coordination number": {"bar": "missed, with an error in a change of 13% (15% among films), against a bar of 10% and 69% for predicting no change", "least_change_taken_as_resolved": "17%"}}}, "atoms_in_the_cell": {"Al": 14, "Hf": 9, "O": 67, "Ti": 14}, "density_g_per_cm3": 4.97, "youngs_modulus_gpa": 129.337, "mean_coordination": 5.27, "mean_bond_length_angstrom": 1.936, "formation_energy_ev_per_atom": -3.345, "static_dielectric_constant": 14.824, "refractive_index": 2.027, "tauc_gap_ev": 4.2, "bulk_modulus_gpa": 107.6, "shear_modulus_gpa": 49.758, "electronic_dielectric_constant": 3.949, "hse06_gap_between_levels_at_gamma_ev": 4.251, "failures": [], "structure_from_the_learned_potential": {"cubic_cell_side_angstrom": 10.772, "positions_angstrom": {"Al": [[1.12, 2.233, 8.77], [4.958, 9.738, 2.139], [3.412, 1.356, 3.499], [0.145, 0.772, 4.703], [8.705, 9.051, 8.845], [10.128, 0.173, 7.914], [10.681, 8.487, 3.96], [7.165, 4.423, 6.036], [4.675, 5.632, 7.09], [7.716, 10.22, 0.329], [4.601, 4.202, 4.749], [2.699, 1.823, 5.911], [9.127, 6.933, 6.748], [6.122, 6.79, 1.533]], "Hf": [[5.429, 7.498, 4.397], [3.206, 5.799, 10.385], [9.404, 1.848, 0.302], [8.105, 10.065, 3.29], [7.489, 2.631, 3.477], [2.244, 9.002, 0.228], [8.306, 5.034, 0.595], [6.429, 7.274, 9.309], [10.36, 3.957, 3.163]], "O": [[10.469, 6.413, 7.817], [8.635, 3.196, 1.747], [1.748, 6.844, 6.391], [1.417, 5.112, 9.561], [9.864, 6.3, 10.526], [3.322, 7.08, 4.169], [3.421, 4.8, 6.036], [5.238, 7.144, 7.826], [9.982, 10.197, 4.114], [1.549, 4.642, 3.632], [9.195, 8.204, 2.777], [10.489, 4.777, 5.369], [4.501, 8.845, 5.606], [6.372, 0.414, 6.746], [9.107, 9.14, 10.591], [8.001, 5.968, 5.847], [4.816, 10.578, 8.785], [2.243, 4.859, 1.215], [3.83, 0.396, 6.183], [4.602, 0.038, 3.544], [6.706, 9.141, 4.54], [5.456, 5.803, 5.404], [7.001, 5.151, 9.668], [7.776, 1.007, 10.243], [6.453, 4.979, 1.564], [8.891, 0.347, 1.64], [7.048, 6.709, 3.322], [9.699, 7.589, 5.188], [5.068, 6.851, 10.761], [1.47, 3.158, 5.892], [8.483, 4.403, 3.97], [2.131, 10.324, 9.505], [6.27, 3.513, 4.789], [5.116, 7.975, 2.441], [4.478, 4.051, 0.042], [4.275, 4.825, 3.092], [7.312, 0.827, 4.244], [0.875, 7.133, 3.163], [3.566, 10.012, 1.191], [1.859, 1.055, 4.373], [6.023, 2.38, 2.202], [10.549, 1.18, 9.342], [10.499, 9.143, 8.126], [8.457, 3.312, 6.576], [2.2, 7.541, 9.421], [4.02, 5.022, 8.662], [2.338, 9.11, 7.234], [9.446, 3.762, 10.195], [8.145, 7.593, 8.074], [7.637, 7.106, 0.642], [1.425, 9.169, 4.654], [0.09, 3.487, 7.995], [10.602, 1.044, 6.465], [2.038, 2.533, 10.19], [6.893, 9.328, 9.628], [9.98, 2.281, 4.291], [0.337, 2.632, 1.671], [3.375, 2.287, 2.016], [6.659, 9.941, 1.702], [0.48, 8.705, 1.04], [8.437, 10.594, 8.05], [5.977, 4.387, 7.343], [5.977, 2.234, 8.941], [2.317, 1.551, 7.681], [2.792, 7.211, 1.166], [9.569, 5.698, 2.254], [3.859, 2.556, 4.735]], "Ti": [[1.635, 4.903, 5.476], [2.65, 8.297, 5.5], [10.548, 5.057, 9.164], [4.992, 3.765, 1.778], [8.643, 6.325, 3.96], [2.341, 6.293, 2.72], [10.155, 3.103, 6.254], [3.19, 10.646, 8.071], [5.456, 10.54, 5.355], [1.164, 7.829, 7.952], [6.533, 0.489, 8.565], [9.714, 7.774, 0.956], [5.615, 3.966, 9.138], [2.021, 3.042, 1.067]]}}, "structure_relaxed_by_dft": {"cubic_cell_side_angstrom": 10.758, "positions_angstrom": {"Al": [[1.113, 2.241, 8.766], [4.946, 9.721, 2.148], [3.406, 1.343, 3.498], [0.131, 0.789, 4.682], [8.697, 9.043, 8.855], [10.127, 0.17, 7.905], [10.688, 8.476, 3.94], [7.134, 4.458, 5.985], [4.668, 5.619, 7.082], [7.707, 10.22, 0.354], [4.587, 4.187, 4.731], [2.685, 1.818, 5.906], [9.127, 6.959, 6.742], [6.103, 6.778, 1.537]], "Hf": [[5.422, 7.471, 4.399], [3.206, 5.775, 10.363], [9.396, 1.851, 0.313], [8.091, 10.039, 3.305], [7.506, 2.622, 3.483], [2.24, 8.971, 0.23], [8.282, 5.023, 0.594], [6.419, 7.277, 9.305], [10.346, 3.975, 3.145]], "O": [[10.462, 6.4, 7.789], [8.624, 3.205, 1.747], [1.763, 6.839, 6.392], [1.392, 5.125, 9.559], [9.829, 6.301, 10.486], [3.325, 7.047, 4.181], [3.417, 4.8, 6.018], [5.229, 7.136, 7.813], [9.984, 10.185, 4.09], [1.56, 4.596, 3.612], [9.184, 8.179, 2.79], [10.471, 4.78, 5.326], [4.496, 8.822, 5.612], [6.366, 0.397, 6.751], [9.094, 9.137, 10.601], [7.998, 5.998, 5.836], [4.804, 10.585, 8.793], [2.249, 4.831, 1.205], [3.824, 0.395, 6.183], [4.599, 0.032, 3.55], [6.699, 9.112, 4.55], [5.476, 5.763, 5.398], [6.994, 5.159, 9.65], [7.758, 1.016, 10.247], [6.437, 4.969, 1.555], [8.873, 0.361, 1.662], [7.033, 6.688, 3.313], [9.711, 7.604, 5.191], [5.053, 6.834, 10.75], [1.459, 3.161, 5.873], [8.454, 4.423, 3.957], [2.114, 10.294, 9.487], [6.25, 3.485, 4.771], [5.097, 7.959, 2.451], [4.485, 4.038, 0.03], [4.265, 4.827, 3.079], [7.311, 0.817, 4.259], [0.882, 7.088, 3.185], [3.557, 9.994, 1.194], [1.846, 1.06, 4.364], [6.041, 2.374, 2.193], [10.535, 1.185, 9.34], [10.483, 9.124, 8.121], [8.433, 3.345, 6.538], [2.253, 7.534, 9.403], [4.0, 5.0, 8.638], [2.31, 9.106, 7.209], [9.421, 3.756, 10.176], [8.142, 7.581, 8.08], [7.62, 7.097, 0.647], [1.455, 9.164, 4.595], [0.08, 3.48, 7.98], [10.567, 1.051, 6.445], [2.052, 2.564, 10.162], [6.881, 9.327, 9.631], [9.944, 2.293, 4.266], [0.327, 2.63, 1.664], [3.381, 2.276, 2.02], [6.653, 9.907, 1.722], [0.479, 8.674, 1.051], [8.433, 10.587, 8.052], [5.982, 4.388, 7.332], [5.979, 2.236, 8.918], [2.287, 1.543, 7.665], [2.786, 7.182, 1.171], [9.562, 5.7, 2.223], [3.846, 2.55, 4.729]], "Ti": [[1.628, 4.905, 5.453], [2.653, 8.293, 5.485], [10.511, 5.054, 9.143], [4.988, 3.742, 1.768], [8.636, 6.338, 3.959], [2.357, 6.254, 2.716], [10.13, 3.104, 6.245], [3.185, 10.637, 8.062], [5.463, 10.52, 5.358], [1.179, 7.814, 7.947], [6.538, 0.488, 8.575], [9.689, 7.744, 0.96], [5.617, 3.963, 9.115], [2.017, 3.023, 1.072]]}}, "run_times": ["melt and quench on the learned potential PET-MAD-S 1.6 (with VASP's single points, to correct its pressure), 6 runs (96 to 104 atoms): 5,062 to 10,823 s each on 4 vCPUs (AMD EPYC).", "r²SCAN+rVV10 relaxation in VASP, 6 runs (96 to 104 atoms): 272 to 1,405 s each on 16 vCPUs (AMD EPYC, Intel Xeon).", "r²SCAN response to a field in VASP, 4 runs (96 to 104 atoms): 709 to 2,254 s each on 16 vCPUs (AMD EPYC, Intel Xeon).", "r²SCAN+rVV10 force constants in VASP, 4 runs (96 to 104 atoms): 681 to 1,100 s each on 16 vCPUs (AMD EPYC, Intel Xeon).", "r²SCAN+rVV10 elastic constants in VASP, 5 runs (96 to 104 atoms): 981 to 4,061 s each on 16 vCPUs (AMD EPYC, Intel Xeon).", "HSE06 levels in VASP, 4 runs (96 to 104 atoms): 156 to 373 s each on 16 vCPUs (AMD EPYC, Intel Xeon).", "r²SCAN optical spectrum in VASP, 4 runs (96 to 104 atoms): 598 to 1,093 s each on 16 vCPUs (AMD EPYC).", "r²SCAN+rVV10 elastic constants in VASP, with no result: 1,167 s on 16 vCPUs (AMD EPYC)."]}